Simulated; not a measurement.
{"formula": "K2CoPd2O6", "space_group": "C2/m", "property": "relaxed structure and formation energy", "method": {"name": "r²SCAN+U (U = 2.3 eV on Co)", "program": "dft", "known_error": "On oxides and halides with a U in our tests, it missed measured formation enthalpies by 0.03 eV per atom and volumes by 1% on average. Its competing phases and elements may have used any of our builds. Put on one zero, their energies agreed within 0.13 meV per atom in nine of ten, but about one magnetic run in fifty ended in another state."}, "notes": ["The hull is built from a list of measured and predicted phases of these elements, in the same method. Most of those were relaxed by a learned potential and then loosely by DFT, which in a few left the potential's cell as it was.", "The energies of the metals with a U, and of O₂, F₂ and Cl₂, each have a shift that is fitted to measured formation enthalpies.", "A label such as O1 counts that element's sites, in the structure's order.", "The formation energy is relative to bcc K, Co's fitted energy, fcc Pd (ferromagnetic in r²SCAN, unlike the real metal; the moments lower that metal by about 10 meV per Pd atom) and O₂'s fitted energy.", "Our list of phases has no other structure of this formula, so none was compared.", "In our tests on oxides, the gap in r²SCAN with a U missed measured ones by 0.5 eV on average, and was about as often too wide as too narrow.", "r²SCAN+U can choose the wrong magnetic order, or give one to a crystal that really has none."], "caution": "Some of these results are doubtful; see the notes after them.", "structure": {"cell": {"a": 5.321, "b": 9.266, "c": 6.297, "beta": 105.81}, "sites": [["K", "4g", 0, 0.1644, 0], ["Co", "2c", 0, 0, 0.5], ["Pd", "4h", 0, 0.334, 0.5], ["O", "4i", 0.2894, 0, 0.3301], ["O", "8j", 0.2256, 0.1725, 0.6684]], "relaxed_in": "r²SCAN+U (U = 2.3 eV on Co)", "before_relaxation": {"source": "a calculated one from the Alexandria database", "space_group": "C2/m", "cell": {"a": 5.473, "b": 9.13, "c": 6.376, "beta": 107.14}, "sites": [["K", "4g", 0, 0.1716, 0], ["Co", "2c", 0, 0, 0.5], ["Pd", "4h", 0, 0.334, 0.5], ["O", "4i", 0.258, 0, 0.3363], ["O", "8j", 0.2101, 0.1605, 0.6655]]}}, "values": {"formation_energy_eV_per_atom": -1.152, "energy_above_hull_meV_per_atom": 0, "band_gap_eV": 1.29, "gap_is_direct": false, "least_direct_gap_eV": 1.36, "density_g_per_cm3": 4.96, "volume_Å3_per_atom": 13.58, "magnetic_order": "ferromagnetic", "kind_of_order_is_decided_in_this_method": false, "net_moment_μB_per_formula_unit": 3.0, "dimensions_of_bonding": 3, "is_polar": false, "nearest_neighbours_Å": {"Pd–O": 2.03, "Co–O": 2.1, "K–O": 2.67}, "neighbours": {"K": "6 O (2 at 2.67, 2 at 2.68 and 2 at 2.70 Å)", "Co": "6 O at 2.10 Å [CoO₆ octahedron, angles 81 to 99°]", "Pd": "6 O at 2.03 Å [PdO₆ octahedron, angles 81 to 97°]", "O1": "2 Pd at 2.03 Å, 1 Co at 2.10 Å and 2 K at 2.70 Å", "O2": "2 Pd at 2.03 Å, 1 Co at 2.10 Å and 2 K at 2.67 and 2.68 Å"}, "shortest_distances_of_other_pairs_Å": {"K–K": 3.05, "Co–Pd": 3.07, "Pd–Pd": 3.08, "K–Co": 3.5, "K–Pd": 3.52}, "lowest_mixture_of_other_formulas": [{"formula": "K2Co2PdO6", "space_group": "C2/m", "share_of_atoms": 0.5, "formation_energy_eV_per_atom": -1.285, "structure_is_by_analogy": true}, {"formula": "K2Pd3O7", "space_group": "Pnma", "share_of_atoms": 0.273, "formation_energy_eV_per_atom": -0.974, "structure_is_by_analogy": true}, {"formula": "KPd2O3", "space_group": "R-3m", "share_of_atoms": 0.182, "formation_energy_eV_per_atom": -0.998, "structure_is_from": "the Materials Project"}, {"formula": "K2PdO3", "space_group": "P6_3/mcm", "share_of_atoms": 0.045, "formation_energy_eV_per_atom": -1.21, "structure_is_from": "Alexandria"}], "energy_above_that_mixture_meV_per_atom": -7}, "notes_on_the_results": {"notes": ["DFT reaches this structure both by itself and after a learned potential has taken the relaxation's first steps. No distortion of lower symmetry was looked for, except any that an order of spins or orbitals brings, so the crystal may be unstable against one.", "Another state ties with parallel spins, which are shown by convention.", "The lowest orders that were compared lie within 1 meV per magnetic atom of each other, so in this method the crystal would order only below about 10 K, if at all, unless other pairs of spins couple more strongly.", "Through its 6 O, Co shares edges with 6 Pd. Through its 6 O, Pd shares edges with 3 Co and 3 Pd. That count leaves out K.", "The magnetic order is undecided, since the lowest states are too close to rank with confidence.", "Occupations of the d shells' natural orbitals, out of 1 for each spin, with U = 2.3 eV on Co: Co, majority 1.00 × 3, 0.99 × 2 and minority 0.98 × 2, 0.13 × 2, 0.04.", "The electrons with a U may settle in several states, and this is the lowest that a search found in this cell.", "The band gap runs from the top of the valence bands at the zone-boundary point k = (0, 1, 0.5) in the majority spin to the bottom of the conduction bands at a point near k = (0.65, 0, −0.38) in the other. The least direct gap within one spin lies at a point near k = (0.71, 0, −0.3). Here k is in the reciprocal axes of the conventional cell."]}, "run_times": {"relaxation_and_ground_state": ["The learned potential PET-OMat, first guess at the structure, which DFT may not use (11 atoms): 9 s on 4 vCPUs (Intel Xeon).", "r²SCAN+U single point, 17 runs (11 atoms): from 10 s (40 k-points, spin-polarised, light settings) to 47 s (60 k-points, spin-polarised) on 4 vCPUs (Intel Xeon), summing to 7.0 min.", "r²SCAN+U single point, 49 runs: from 4 s (11 atoms, 210 k-points, light settings) to 67 s (22 atoms, 120 k-points, spin-polarised) on 16 vCPUs, summing to 18 min.", "r²SCAN+U search for the lowest filling of the orbitals, 6 runs (11 atoms, spin-polarised, light settings): from 16 s to 11 min (both of those: 18 k-points) on 4 vCPUs (Intel Xeon), summing to 20 min.", "r²SCAN+U relaxation, 11 runs: from 17 s (11 atoms, 100 k-points, spin-polarised, 2 steps) to 2.5 min (11 atoms, 280 k-points, spin-polarised, 10 steps) on 16 vCPUs, summing to 8.8 min.", "r²SCAN+U relaxation (11 atoms, 80 k-points, 12 steps): 44 s on 4 vCPUs (Intel Xeon).", "r²SCAN+U single point with band energies, 3 runs (11 atoms, 240 k-points, spin-polarised): from 19 s (bands at 52 k-points) to 34 s (bands at 116 k-points) on 16 vCPUs (Intel Xeon), summing to 74 s.", "Together these used 9.3 vCPU-hours."]}}